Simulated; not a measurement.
{"formula": "MgAgSb", "space_group": "I-4c2", "property": "point defect", "of": {"defect": "interstitial H"}, "method": {"name": "HSE06 supercell at one k-point, with the atoms held where r²SCAN left them after a search in PBEsol, and corrected for its size", "program": "VASP 6.6.1, with our DFT code for the band gap and the permittivities, and pydefect 0.10.1 for the correction", "known_error": "Hydrogen's levels were 0.09 eV from measured ones on average in eight semiconductors."}, "notes": ["Charges from +1 to −1 were calculated, in a supercell of 96 atoms whose images lie 13.0 Å apart. There, at one mean-value k-point, away from Γ, VASP relaxed eleven defect structures with PBEsol, and then, with r²SCAN, the best at each charge that the defect held. A relaxation stops, often at its first step in the second functional, once it is predicted to gain under 4 meV more in the first or 8 meV in the second, and that gain is counted. One that runs out of steps may have up to 50 meV left. The size correction (after Kumagai and Oba) uses a static permittivity of 31 to 32 by axis.", "Only its likeliest places were calculated, so a lower one may have been missed. Only the nearest neighbours are listed, so longer bonds may be left out."], "caution": "Some of these results are doubtful; see the notes after them.", "values": {"host_band_gap_eV": 0.3, "stable_charges": [1, -1], "further_charges_may_be_stable": true, "transition_levels": [{"charges": "+1/-1", "above_valence_band_eV": 0.25, "below_conduction_band_eV": 0.04}]}, "structure": {"cell": {"a": 9.221, "c": 12.653}, "sites": [["Mg", "16i", 0.0276, 0.2809, 0.1133], ["Ag", "4a", 0, 0, 0.25], ["Ag", "4b", 0, 0, 0], ["Ag", "8e", 0.2801, 0.2801, 0.25], ["Sb", "16i", 0.0267, 0.2661, 0.3832]], "relaxed_in": "r²SCAN", "starting_structure": "a measured one from the Crystallography Open Database"}, "ground_state": {"method": "r²SCAN", "program": "our DFT code", "energy_above_hull_meV_per_atom": 23, "magnetic_order": "none"}, "notes_on_the_results": {"notes": ["VASP then ran HSE06 on two of the defect's structures and on the perfect cell, with the atoms held. Those are the states that were stable in r²SCAN or might become so, and the hybrid hasn't tested any other charge. The valence-band top is the perfect cell's highest level, moved by r²SCAN's step from its k-point to the true top, and the gap of 0.3 eV is HSE06's by our DFT code. These values leave out spin–orbit coupling, which hardly changes the ground state's gap.", "As the Fermi level rises through the gap, the defect's charge goes from +1 to −1. (+1/−1) lies 0.25 eV above the valence-band top and 0.04 eV below the conduction-band bottom. It takes more than one electron at once, but there the charge 0 lies 0.04 eV higher by a hydrogen-like estimate, so near that a negative U isn't shown.", "Counting from the valence-band top, the study from r²SCAN's energies, in the same gap, has (+1/−1) at 0.27 eV.", "At a charge of +1, it has 1 Sb at 1.85 Å, 1 Ag at 1.94 Å and 1 Mg at 2.05 Å. At a charge of −1, it has 2 Mg at 1.80 Å.", "The level (+1/−1) lies so near the conduction-band bottom that the charge −1 may not be stable.", "Another form of this crystal is 3 meV per atom lower, so this one may be unstable to a distortion that this supercell can't hold.", "The remaining notes are on the crystal's structure and ground state.", "In r²SCAN, a gap as narrow as this crystal's is often half the real one, or less."]}, "run_times": {"this_property": ["Our DFT code, r²SCAN single point (24 atoms, 16 k-points): 24 s on 4 vCPUs (Intel Xeon).", "Our DFT code, HSE06 single point with band energies, 3 runs (24 atoms, 3×3×3 k-mesh): from 3.2 min (bands at 4 k-points) to 5.4 min (bands at 10 k-points) on 32 vCPUs (Intel Xeon), summing to 14 min.", "Our DFT code, r²SCAN single point with band energies (24 atoms, 75 k-points, bands at 4 k-points): 71 s on 4 vCPUs (Intel Xeon).", "Our DFT code, r²SCAN DFPT Γ-point phonons, permittivity and Born charges with their ground state (24 atoms, 75 k-points, 8×8×8 k-mesh for the density and further k-points of its own for the field's response): 21 min on 16 vCPUs (Intel Xeon).", "pydefect, finite-size charge corrections, 13 runs: 1 to 2 s each on 4 vCPUs (AMD EPYC), summing to 18 s.", "Its runs, timed or not, include those on the perfect crystal, and the semilocal search for the defect's structures."]}}